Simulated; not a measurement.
{"formula": "GaSb4Te7", "space_group": "P-3m1", "property": "orbital make-up of the electronic states", "method": {"name": "r²SCAN+rVV10, with Löwdin's projections of the states", "program": "our DFT code", "known_error": "In our tests on 61 crystals, our DFT code and VASP agreed within 0.05 eV on a centre and 1 point on a share nine times in ten, but another choice of orbitals often changes a share by 10 to 60% of itself, and typically moves a centre by 0.1 eV, or by 0.3 for an early metal's d and 0.7 for a metal's p."}, "notes": ["Our DFT code projects the states on free atoms' orbitals, made orthogonal by Löwdin's method, and our own script averages over energy, so counts and shares are approximate.", "A shell's centre is the mean energy of the middle 80% of its filled states, over all its element's atoms, and its marks are the means around their 10% and 90% points. Its count includes its share of the bonds, so a formally empty shell has one too.", "Energies are from the Fermi level, and states are counted down to −17 eV. A shell may have gaps between its marks, so its centre is a mean and needn't be a level. Weight in a distant band can pull a mark far out, and the centre too.", "Densities of states are of both spins, and are converged to about 5%, except beside narrow peaks and in dips. Those at the Fermi level are averaged over about 0.1 eV, so beside a steep edge they take in its tail.", "The rest of the states lies in shells that aren't named, such as most elements' outer s, or in no orbital, as between the atoms.", "These states are calculated without spin–orbit coupling, which would split Sb 5p and Te 5p."], "values": {"filled_shells": {"Ga 4s": {"electrons_per_atom": 1.5, "centre_eV": -5.27, "lower_mark_eV": -9.3, "upper_mark_eV": -0.4}, "Ga 4p": {"electrons_per_atom": 1.7, "centre_eV": null, "lower_mark_eV": null, "upper_mark_eV": -1.5}, "Sb 5s": {"electrons_per_atom": 1.9, "centre_eV": -9.06, "lower_mark_eV": -12.6, "upper_mark_eV": -2.1}, "Sb 5p": {"electrons_per_atom": 2.8, "centre_eV": null, "lower_mark_eV": null, "upper_mark_eV": -1.9}, "Te 5s": {"electrons_per_atom": 1.8, "centre_eV": -11.29, "lower_mark_eV": -12.7, "upper_mark_eV": -6.9}, "Te 5p": {"electrons_per_atom": 4.2, "centre_eV": -2.83, "lower_mark_eV": -6.2, "upper_mark_eV": -0.8}}, "states_at_the_fermi_level_per_eV_per_atom": 0.27, "mean_states_per_eV_per_atom_in_ranges_from_the_fermi_level": {"−1.5 to 0 eV": 0.53, "−0.3 to 0 eV": 0.39, "0 to 0.3 eV": 0.24, "0 to 1.5 eV": 0.37}, "shares_at_the_fermi_level_percent": {"Te 5p": 58, "Ga 4s": 18, "Sb 5p": 12, "Sb 5s": 7, "Te 5s": 1, "Ga 4p": 1, "the rest": 4}, "states_at_the_fermi_level_per_eV_per_atom_of_its_element": {"Ga 4s": 0.58, "Ga 4p": 0.028, "Sb 5s": 0.056, "Sb 5p": 0.096, "Te 5s": 0.005, "Te 5p": 0.27}}, "structure": {"cell": {"a": 4.242, "c": 24.132}, "sites": [["Ga", "1a", 0, 0, 0], ["Sb", "2d", "1/3", "2/3", 0.1507], ["Sb", "2d", "1/3", "2/3", 0.4172], ["Te", "1b", 0, 0, 0.5], ["Te", "2c", 0, 0, 0.2224], ["Te", "2d", "1/3", "2/3", 0.6541], ["Te", "2d", "1/3", "2/3", 0.9316]], "relaxed_in": "r²SCAN+rVV10", "starting_structure": "a calculated one from the Alexandria database"}, "ground_state": {"method": "r²SCAN+rVV10", "program": "our DFT code", "energy_above_hull_meV_per_atom": 40, "magnetic_order": "none"}, "notes_on_the_results": {"notes": ["Part of Ga 4p lies far down, among the s bands, which pull its lower mark down to −12.0 eV, and can pull its centre too, which comes out at −4.81 eV, so neither is given as a value.", "Part of Sb 5p lies far down, among the s bands, which pull its lower mark down to −9.5 eV, and can pull its centre too, which comes out at −4.01 eV, so neither is given as a value.", "Within 1.5 eV of the Fermi level the density of states, per eV and atom and averaged over about 0.1 eV, is highest (0.90) at the upper end of that range. Unaveraged, it is under 0.002, as in a gap or a very light band, from about +0.44 to +0.69 eV."]}, "run_times": {"this_property": ["Our DFT code, r²SCAN+rVV10 single point with density of states (12 atoms, 300 k-points, 972-point k-mesh for the density of states): 42 s on 16 vCPUs (AMD EPYC)."]}}